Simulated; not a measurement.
{"formula": "Sr2ZrO4", "space_group": "Pbam", "property": "effective masses", "method": {"name": "r²SCAN without spin–orbit coupling or phonons, as the bare bands' conductivity masses, averaged over each edge's carriers at 300 K", "program": "The DFT code and BoltzTraP2 26.3.1", "known_error": "In our tests against HSE06 with spin–orbit coupling, r²SCAN's mean masses were 8% off for the electrons of 12 semiconductors and 13% off for the holes of nine, which were mostly too light."}, "notes": ["A carrier's mass is the harmonic mean over directions.", "The distance to the next band is the least at one k-point, among the states within 0.1 eV of the edge.", "The remaining notes are on the crystal's structure and ground state.", "The gap in r²SCAN is typically 20 to 30% too narrow, by our tests."], "caution": "The crystal's structure or ground state is in some doubt; see the notes after the results.", "structure": {"cell": {"a": 6.053, "b": 10.25, "c": 3.381}, "sites": [["Sr", "4g", 0.0669, 0.3203, 0], ["Zr", "2b", 0, 0, 0.5], ["O", "4g", 0.2144, 0.0459, 0], ["O", "4h", 0.1324, 0.8139, 0.5]], "relaxed_in": "r²SCAN", "starting_structure": "a calculated one from the Open Quantum Materials Database"}, "values": {"electron_mass_mₑ": 0.79, "electron_masses_by_direction_mₑ": {"along c": 0.5, "along a": 0.95, "along b": 1.3}, "electron_density_of_states_mass_mₑ": 0.82, "effective_density_of_conduction_states_at_300_K_per_cm3": 1.9e+19, "conduction_bottom_at": "Γ", "distance_to_the_next_conduction_band_eV": 0.22, "hole_mass_mₑ": 2.9, "hole_masses_by_direction_mₑ": {"along b": 2.0, "along c": 2.5, "along a": 6.6}, "hole_density_of_states_mass_mₑ": 3.5, "effective_density_of_valence_states_at_300_K_per_cm3": 1.6e+20, "valence_top_at": "Γ", "distance_to_the_next_valence_band_eV": 0.0}, "ground_state": {"method": "r²SCAN", "program": "dft", "energy_above_hull_meV_per_atom": 30, "magnetic_order": "none"}, "notes_on_the_results": {"notes": ["The remaining notes are on the crystal's structure and ground state.", "Another structure of this formula, one built by analogy in space group P4_2/ncm, lies 15 meV per atom below the crystal."]}, "run_times": {"this_property": ["r²SCAN single point with band energies, 2 runs (14 atoms, 48 k-points): 9 s (bands at 54 k-points) and 10 s (bands at 58 k-points) on 4 vCPUs (AMD EPYC).", "r²SCAN single point with band energies, 4 runs (14 atoms, 48 k-points): from 10 s (bands at 320 k-points) to 21 s (bands at 246 k-points) on 16 vCPUs, summing to 56 s.", "BoltzTraP2, band interpolation and Boltzmann transport (14 atoms, 8 bands, 548 irreducible k-points): 17 s on 4 vCPUs (Intel Xeon).", "Together these used 17 vCPU-minutes."]}}